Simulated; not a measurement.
{"formula": "BeZnSi2P4", "space_group": "I-4", "property": "second-order optical susceptibility", "method": {"name": "r²SCAN perturbation theory to third order, for the electrons at low frequency with the ions held", "program": "The DFT code, with our own scripts for the figures over directions", "known_error": "In our tests on 17 crystals with gaps over 1.5 eV in r²SCAN, a main entry was typically 15% from the one measured with infrared light and at worst 3 times it, in NaNO₂, and small entries were far rougher."}, "notes": ["The response has local fields but no excitons, and keeps r²SCAN's own gap, which is about 1.6 eV on its k-mesh, though a mesh can miss the band edges.", "d is half of χ⁽²⁾, in Voigt's notation with x, y and z along a, b and c. Symmetry, and Kleinman's at low frequency, gives the entries that aren't listed, and all change sign in the inverted crystal.", "A powder's d is Kurtz and Perry's root mean square over orientations, which ignores phase matching. The largest d is a size, without its sign.", "A direction in square brackets is a lattice vector's.", "The remaining notes are on the crystal's structure and ground state.", "The gap in r²SCAN is typically 20 to 30% too narrow, by our tests."], "structure": {"cell": {"a": 5.242, "c": 10.356}, "sites": [["Be", "2a", 0, 0, 0], ["Zn", "2c", 0, 0.5, 0.25], ["Si", "2b", 0, 0, 0.5], ["Si", "2d", 0, 0.5, 0.75], ["P", "8g", 0.2372, 0.2519, 0.8803]], "relaxed_in": "r²SCAN", "starting_structure": "a calculated one from the Open Quantum Materials Database"}, "values": {"powder_d_pm_per_V": 29.7, "largest_d_with_pump_and_harmonic_polarised_alike_pm_per_V": 40.5, "light_polarised_for_that_d": "along [221]", "d_pm_per_V": {"d14": -35.1, "d31": -1.63}, "refractive_indices_for_light_polarised": {"across c": 3.012, "along c": 3.042}, "miller_ratio_pm_per_V": 0.055}, "ground_state": {"method": "r²SCAN", "program": "dft", "energy_above_hull_meV_per_atom": 10, "magnetic_order": "none"}, "notes_on_the_results": {"notes": ["Miller's ratio is the powder's d over the cube of the mean linear susceptibility. The run bounds its own numerical error at 0.02 pm/V in an entry of d."]}, "run_times": {"this_property": ["r²SCAN DFPT Raman tensors and χ⁽²⁾ with their ground state (8 atoms, 5×5×5 k-mesh, 9×9×9 k-mesh for the density and further k-points of its own for the field's response): 2.0 min on 16 vCPUs (AMD EPYC)."]}}